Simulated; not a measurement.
{"formula": "Rb3Mn2Br7", "space_group": "I4/mmm", "property": "dielectric response", "method": {"name": "r²SCAN+U+rVV10 (U = 1.7 eV on Mn) finite displacements for the vibrations and the Born charges, by forces and Berry phases, and HSE06 perturbation theory for the electronic permittivity, at 0 K, in its magnetic order and averaged over that order's domains", "program": "dft", "known_error": "In our tests of this method on magnetic insulators in which HSE06 gave a value, most of them with a U, the electronic permittivity was typically 5% from the measured one (12 crystals, whose mean errors reached 10%), and the static one typically 7% (15, many measured at room temperature, whose mean errors reached 21%)."}, "notes": ["The indices and the reflectance, at normal incidence, hold well below the gap and above the vibrations, and the polarisability is by Clausius and Mossotti's relation. A single permittivity is a mean over directions, and the single index and the reflectance follow from the mean electronic permittivity. The principal indices are listed lowest first, and the birefringence is their spread.", "Tensors have x along a and y in the plane of a and b, and a Born tensor is that of the atom at its site's listed position, with a row for each direction of the field. An element's sites are numbered in the structure's order.", "The listed frequencies are harmonic, at Γ and transverse, with each degenerate set given once. Stability away from Γ wasn't calculated.", "The remaining notes are on the crystal's structure and ground state.", "In our tests on five chlorides and bromides, the gap in r²SCAN with a U was up to 1.5 eV too narrow.", "r²SCAN+U+rVV10 can choose the wrong magnetic order, or give one to a crystal that really has none."], "caution": "Some of these results are doubtful; see the notes after them.", "values": {"static_permittivity": 8.8, "electronic_permittivity": 3.14, "ionic_permittivity": 5.66, "refractive_index": 1.77, "principal_refractive_indices": [1.751, 1.781, 1.781], "birefringence": 0.03, "reflectance_below_the_gap": 0.077, "electronic_polarisability_Å3_per_formula_unit": 38.5, "static_permittivity_tensor": [[9.83, 0, 0], [0, 9.83, 0], [0, 0, 6.74]], "electronic_permittivity_tensor": [[3.17, 0, 0], [0, 3.17, 0], [0, 0, 3.07]], "born_charges_e": [{"site": "Rb1", "mean": 1.24, "tensor": [[1.29, 0, 0], [0, 1.29, 0], [0, 0, 1.13]]}, {"site": "Rb2", "mean": 1.24, "tensor": [[1.2, 0, 0], [0, 1.2, 0], [0, 0, 1.32]]}, {"site": "Mn", "mean": 2.59, "tensor": [[2.69, 0, 0], [0, 2.69, 0], [0, 0, 2.39]]}, {"site": "Br1", "mean": -1.27, "tensor": [[-0.87, 0, 0], [0, -0.87, 0], [0, 0, -2.08]]}, {"site": "Br2", "mean": -1.23, "tensor": [[-0.95, 0, 0], [0, -0.95, 0], [0, 0, -1.78]]}, {"site": "Br3", "mean": -1.29, "tensor": [[-2.28, 0, 0], [0, -0.87, 0], [0, 0, -0.73]]}], "infrared_active_frequencies_cm-1": [45, 48, 62, 63, 70, 80, 85, 96, 149, 164, 176], "permittivity_that_each_adds": [0.06, 1.57, 0.08, 0.02, 0.11, 0.61, 1.82, 0.1, 0.03, 0.46, 0.79], "other_optical_frequencies_cm-1": [28, 52, 63, 65, 67, 68, 81, 84, 110, 175, 191], "highest_polar_longitudinal_frequency_cm-1": 214}, "structure": {"cell": {"a": 5.323, "c": 27.362}, "sites": [["Rb", "2a", 0, 0, 0], ["Rb", "4e", 0, 0, 0.1803], ["Mn", "4e", 0, 0, 0.4001], ["Br", "2b", 0, 0, 0.5], ["Br", "4e", 0, 0, 0.3039], ["Br", "8g", 0, 0.5, 0.0949]], "relaxed_in": "r²SCAN+U+rVV10 (U = 1.7 eV on Mn)", "starting_structure": "a calculated one from the Materials Project"}, "ground_state": {"method": "r²SCAN+U+rVV10", "program": "dft", "energy_above_hull_meV_per_atom": 11, "magnetic_order": "antiferromagnetic"}, "notes_on_the_results": {"notes": ["Those differ slightly, which adds to the error of any difference between the runs, and can by itself fail a check.", "Perturbation theory here doesn't take r²SCAN with spin, so the electronic permittivity is HSE06's, on the same structure. The field's k-mesh was a little too coarse. So HSE06's response is corrected by half of the change that PBEsol+U shows from that mesh to a converged one, since HSE06's electronic permittivity changed by about that share in our tests. Uncorrected, the mean electronic permittivity is 3.12.", "Of the 5.66 that the ions add to the mean permittivity, 1.82 comes from the vibration at 85 cm⁻¹ (kinetic energy 57% Br and 41% Mn), 1.57 from that at 48 cm⁻¹ (54% Br and 43% Rb) and 0.79 from that at 176 cm⁻¹ (64% Br and 36% Mn). The polar vibrations' mean frequency, weighted by what each adds and taken over inverse squares, is 70 cm⁻¹.", "The lowest optical vibration's kinetic energy is 54% Br and 37% Rb, and the highest one's 65% Mn and 34% Br.", "The structure's symmetry forbids piezoelectricity.", "For comparison, the crystal was relaxed again and calculated wholly in PBEsol, with a U of 3.9 eV on Mn, without dispersion forces. Its volume there is 0.3% smaller. Its gap on the k-mesh is then 3.23 eV. That gives a mean electronic permittivity of 3.42 and a static one of 11.4, with the lowest vibration at 26 cm⁻¹. That relaxation, and any run in PBEsol with phonons or Berry phases, count in this record's times, but not in its values."]}, "run_times": {"this_property": ["r²SCAN+U+rVV10 finite-difference Γ-point phonons with their ground state (24 atoms, 15 k-points, spin-polarised): 2.9 min on 16 vCPUs (AMD EPYC).", "r²SCAN+U+rVV10 single point with Berry-phase polarisation, 17 runs (24 atoms, 3×3×3 k-mesh, spin-polarised): 12 to 40 s each on 16 vCPUs (AMD EPYC), summing to 7.2 min.", "HSE06 single point (24 atoms, 6 k-points, spin-polarised): 27 s on 16 vCPUs (AMD EPYC).", "HSE06 DFPT permittivity and Born charges with their ground state (24 atoms, 6 k-points, spin-polarised): 27 min on 32 vCPUs (AMD EPYC).", "PBEsol+U single point (24 atoms, 15 k-points, spin-polarised): 14 s on 4 vCPUs (AMD EPYC).", "PBEsol+U single point, 2 runs (24 atoms, 75 k-points, spin-polarised): 11 to 12 s each on 16 vCPUs (AMD EPYC).", "PBEsol+U single point with band energies, 5 runs (24 atoms, 75 k-points, spin-polarised): from 17 s (bands at 11 k-points) to 30 s (bands at 29 k-points) on 16 vCPUs (AMD EPYC), summing to 1.9 min.", "PBEsol+U DFPT permittivity and Born charges with their ground state (24 atoms, 6 k-points, spin-polarised): 81 s on 16 vCPUs (AMD EPYC).", "PBEsol+U DFPT permittivity and Born charges with their ground state (24 atoms, 15 k-points, further k-points of its own for the field's response, spin-polarised): 68 s on 16 vCPUs (AMD EPYC).", "PBEsol+U relaxation (24 atoms, 15 k-points, spin-polarised, 5 steps): 12 s on 16 vCPUs (AMD EPYC).", "PBEsol+U DFPT Γ-point phonons, permittivity and Born charges with their ground state (24 atoms, 15 k-points, further k-points of its own for the field's response, spin-polarised): 2.3 min on 16 vCPUs (AMD EPYC).", "Together these used 19 vCPU-hours."]}}